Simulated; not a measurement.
{"formula": "AgGaS2", "space_group": "I-42d", "property": "the elastic constants, and the bulk, shear and Young's moduli", "method": {"name": "small strains, starting from the crystal as relaxed in revPBE", "program": "our DFT code", "run_in": "revPBE", "as_run": ["Our DFT code strained the relaxed crystal, in revPBE."], "in_general": "The cell is strained slightly along each independent direction, its atoms are relaxed, and the elastic constants are read from the stresses, in the ground state's own method and magnetic order. The moduli are Hill's means for a dense polycrystal at 0 K. They say how a perfect crystal gives at first, and nothing of when it yields or breaks. Our DFT code, VASP or ABINIT gives the forces and stresses, and our own scripts fit the constants to them. Outside our DFT code they also relax the atoms, and they correct VASP's stress for its cutoff."}, "notes": ["Our DFT code strained the relaxed crystal, in revPBE."], "structure": {"cell": {"a": 5.844, "c": 10.689}, "sites": [["Ag", "4a", 0, 0, 0], ["Ga", "4b", 0, 0, 0.5], ["S", "8d", 0.2888, 0.25, 0.125]], "relaxed_in": "revPBE", "starting_structure": "a measured one from the Crystallography Open Database"}, "values": {"bulk_modulus_in_GPa": 54, "shear_modulus_in_GPa": 21, "Young's_modulus_in_GPa": 55}, "notes_on_the_results": {"notes": ["Elastic constants in GPa (atoms relaxed under strains of about 1%, x along a and y in the plane of a and b): C₁₁ = 73.8, C₁₂ = 44.3, C₁₃ = 45.0, C₃₃ = 67.4, C₄₄ = 26.8, C₆₆ = 30.4.", "A polycrystal, by Hill's mean: bulk modulus 53.7 GPa, shear modulus 20.8 GPa, Young's modulus 55.3 GPa, Poisson's ratio 0.33."]}, "run_times": {"this_calculation": ["Our DFT code, revPBE relaxation in a fixed cell for the elastic constants, 2 runs (8 atoms, 288 k-points, 6 steps): 30 to 32 s each on 16 vCPUs (Intel Xeon).", "Our DFT code, revPBE relaxation in a fixed cell for the elastic constants, 3 runs (8 atoms, 288 k-points): from 23 s (1 step) to 2.2 min (5 steps) on 4 vCPUs (Intel Xeon), summing to 4.4 min.", "Our DFT code, revPBE single point for the elastic constants (8 atoms, 288 k-points): 17 s on 4 vCPUs (Intel Xeon).", "Together these used 35 vCPU-minutes."]}}